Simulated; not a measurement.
{"formula": "CuZrF6·4H2O", "space_group": "P2_1/c", "property": "vacancy", "of": {"defect": "H vacancy", "site": ["H", "4e", 0.238, 0.7125, 0.4796], "charge": 0}, "method": {"name": "r²SCAN+rVV10 supercell, relaxed in a fixed cell", "program": "dft", "known_error": "In 25 pure metals the vacancy's energy was 0.3 eV from the measured one on average and up to 1.1 eV off, and five vacancies other than O's in compounds with a gap were 0.2 to 1.1 eV too low; no alloy or metallic compound was checked, and of magnetic compounds only two oxides, whose O vacancies were 0.3 and 0.9 eV too high."}, "notes": ["It is in a ferromagnetic supercell of 120 atoms that repeats every 10.3 Å.", "In the compound the chemical potential of H is at most its element's, and wherever it is lower, the vacancy costs less by as much.", "This functional tends to spread holes that may really be localised, with a distortion and a deep level, and no starting structure was made to localise a single one.", "Only the neutral defect was calculated, though in a crystal with a gap a charged one may cost less.", "An element's sites are numbered in the order in which the structure lists them.", "The remaining notes are on the crystal's structure and ground state.", "Without a U, the gap in r²SCAN+rVV10 of a compound with moments on an open d shell can be several times too narrow.", "r²SCAN+rVV10 can choose the wrong magnetic order, or give one to a crystal that really has none."], "caution": "The crystal's structure or ground state is in some doubt; see the notes after the results.", "values": {"formation_energy_with_its_atom_put_in_its_element_eV": 2.62, "the_same_with_no_atom_moved_eV": 3.19, "element_as": "H₂ molecules", "change_of_net_moment_muB": 1.0}, "structure": {"cell": {"a": 5.457, "b": 9.867, "c": 7.473, "beta": 104.26}, "sites": [["Cu", "2a", 0, 0, 0], ["Zr", "2d", 0.5, 0, 0.5], ["O", "4e", 0.1179, 0.1596, 0.8887], ["O", "4e", 0.2491, 0.6214, 0.4302], ["H", "4e", 0.2139, 0.22, 0.9843], ["H", "4e", 0.2214, 0.1485, 0.7995], ["H", "4e", 0.2252, 0.6322, 0.2968], ["H", "4e", 0.238, 0.7125, 0.4796], ["F", "4e", 0.2574, 0.0617, 0.2704], ["F", "4e", 0.2375, 0.6245, 0.0626], ["F", "4e", 0.3825, 0.1553, 0.6363]], "relaxed_in": "r²SCAN+rVV10", "starting_structure": "a calculated one from the Materials Project"}, "ground_state": {"method": "r²SCAN+rVV10", "program": "dft", "energy_above_hull_meV_per_atom": 8, "magnetic_order": "ferromagnetic", "kind_of_order_is_decided_in_this_method": false}, "notes_on_the_results": {"notes": ["Of the sites that DFT relaxed, the cheapest is H4.", "Relaxing moves the nearest atom, O, by 0.25 Å outwards. The distances that shorten by 0.4 Å or more, to under 3.6 Å, are 1 H–O from 3.00 to 1.50 Å, 1 Cu–H from 4.78 to 3.14 Å, 1 O–O from 3.41 to 2.54 Å, 1 F–H from 2.85 to 1.84 Å, 1 H–O from 3.40 to 2.74 Å, 1 H–H from 3.21 to 2.07 Å and 11 more, which may include new bonds. Further out, 1 O and 2 H move by 0.6 to 1.4 Å.", "The crystal's gap in r²SCAN+rVV10 is 1.66 eV, and the vacancy leaves 1.0 empty states in it, about 1.3 eV above the valence band, and 1.0 holes in the valence band or near it. Further empty levels lie down to about 0.2 eV under the conduction band. Electrons or holes crowd the band of so small a cell, and an estimate of that, 0.18 eV, has been taken off the energy. Even so, the vacancy's energy can lie 0.5 eV from a lone one's.", "A learned potential (PET-OMat) gave DFT its first guesses, and found no other low minimum by pushing the atoms around this vacancy. Also relaxed: H2, 0.13 eV higher, but 0.05 eV lower without our estimates for crowded bands (its largest move is H's 0.87 Å); H1 from its first guess, 0.13 eV higher, but 0.05 eV lower without our estimates for crowded bands (its largest move is H's 0.96 Å); H1 from the undistorted crystal, 0.13 eV higher (its largest move is O's 0.42 Å); H4 from the undistorted crystal, 0.20 eV higher; H3 from the undistorted crystal, 0.25 eV higher.", "The remaining notes are on the crystal's structure and ground state.", "The magnetic order is undecided, since the lowest states are too close to rank with confidence.", "The gap depends on the order: in r²SCAN+rVV10 and on the same k-points, another state, with opposed spins and no net moment, has a gap that is 0.08 eV wider."]}, "run_times": {"this_property": ["The learned potential PET-OMat, relaxations of a supercell with a vacancy (119 atoms, 4 defect positions): 7.0 min on 16 vCPUs (AMD EPYC).", "r²SCAN+rVV10 relaxation in a fixed cell, 11 runs (8 k-points, spin-polarised): from 84 s (120 atoms, 7 steps) to 3.9 min (119 atoms, 14 steps) on 16 vCPUs (AMD EPYC), summing to 27 min.", "r²SCAN+rVV10 single point, 20 runs (spin-polarised): from 10 s (40 atoms, 24 k-points) to 2.5 min (119 atoms, 18 k-points) on 16 vCPUs (AMD EPYC), summing to 24 min.", "Together these used 16 vCPU-hours.", "Its runs, timed or not, include those on the perfect crystal, but not any shared ones behind its element's energy."]}}